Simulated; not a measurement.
{"subject": "Segregation of Al to the coincidence interface of Mo(110) with two sheets of graphene", "series": ["Guests at the coincidence interface of Mo(110) with two sheets of graphene, in which the guest changes", "Al at the interfaces of Mo (bcc), in which the other material or the faces that meet changes"], "method": "Plane-wave PAW r²SCAN+rVV10, at a cutoff of 450 eV, with no spin–orbit coupling, zero-point energy or entropy. The periodic cell has 184 sites and one guest for every 1.12 nm² of the interface, 10.4 Å from its images. Its size is fixed, and its second interface, whose atoms are held, is 13.3 Å away across the Mo. The learned potential PET-MAD proposed forms at the interface from 47 starts. r²SCAN+rVV10 relaxed 7 of those forms, mostly the likeliest to be lowest. The perfect crystal, in a cell of 128 sites, was searched likewise. The starts had the guest both on sites and in holes, and an atom that it replaces goes to the perfect crystal. A guest beside a vacancy wasn't tried, and a large one may lie lower there. Nor was it tried on the sites of the C or inside that, where it may lie lower. Relaxations ran to 0.015 eV/Å, looser than the program's default, on 4 k-points with a Gaussian smearing of 0.25 eV. Each energy is a single point on 28 k-points, at a smearing of 0.15 eV, with a search for lower electronic states, extrapolated to no smearing. In those the program solves a few k-points and interpolates to the rest, which isn't its default, and the search's trials take a coarser mesh. The other cells' meshes are about as dense. The other methods are such single points on r²SCAN+rVV10's lowest structures, scaled to their own volume of Mo: rev-vdW-DF2 (390 eV, lengths × 1.0015) and RPBE+D4 (390 eV, lengths × 0.9959). Neighbours are an element's atoms up to 1.25 times as far as its nearest. A segregation energy is a form's energy less that of the guest's lowest form in the perfect crystal, so a negative one means that the interface binds it. Whether the guest would dissolve or precipitate isn't tested.", "known_errors": "In our tests on 6 cases at interfaces, twice the area moved the lowest segregation energy by 0.04 eV on average (8% of the mean size, and at most 0.11 eV), and the change in the work of separation by 0.07 eV on average (8% of the mean size, and at most 0.18 eV). Harder searches on other potentials found a form over 0.05 eV lower, in the bulk or at the interface, in none of 20 random cases, and on the faces in 4 of 20. None of those tests had a compound wire or SiO2. ", "lab_check": "Too few measurements could be compared to pass or fail our segregation energies at interfaces. Against the only one, a loosely measured enthalpy at Al's interface with Al₂O₃, r²SCAN bound the guest too weakly, by 57% of the measured size.", "clean_interface": {"method": "r²SCAN+rVV10", "surface_cells_of_wire_and_partner": [16, 22], "angle_between_their_shortest_lattice_vectors_deg": 6.2, "wire_strain_percent": 0, "partner_principal_strains_percent": [-0.1, -2.6], "wire_thickness_A": 13.3, "partner_thickness_A": 5.9, "wire_atoms_in_a_full_layer": 16, "wire_atoms_added_at_the_interface": 0, "wires_outer_layers": [{"atoms": 16, "spacing_from_the_partners_first_layer_A": 2.43}], "pairs_across_the_interface": {"Mo-C": {"shortest_A": 2.25, "within_2.76_A": {"pairs_per_nm2": 33.1, "mean_A": 2.51}}}, "work_of_separation_J_m2": 0.99, "work_of_parting_one_layer_within_the_wire_J_m2": 6.68, "found_by": "learned potentials' searches over translations and the number of the wire's atoms, with the lowest forms relaxed in r²SCAN+rVV10. The orientation and termination were chosen, and the interface was kept sharp."}, "doubts": ["Some of these results are doubtful; see the notes after them."], "in_the_perfect_crystal": [{"form": "in place of Mo", "r²SCAN+rVV10": {"site_without_the_guest": {"neighbours": "14 Mo at a mean 2.90 Å", "Voronoi_volume_A3": 15.5}, "guest_to_neighbours_A": {"Mo": [2.75, 2.75, 2.75, 2.75, 2.75, 2.75, 2.75, 2.75, 3.1, 3.1, 3.1, 3.1, 3.1, 3.1]}, "guest_Voronoi_volume_A3": 15.8, "largest_move_of_the_host_A": 0.04, "guest_Bader_charge_e": 1.06}}], "at_the_interface": [{"form": "in place of Mo, 1.2 Å from the plane (the roomiest site)", "such_places_per_nm2": 0.89, "r²SCAN+rVV10": {"site_without_the_guest": {"neighbours": "10 Mo at a mean 2.86 Å and 10 C at a mean 3.43 Å", "Voronoi_volume_A3": 16.6}, "guest_to_neighbours_A": {"Mo": [2.67, 2.68, 2.74, 2.74, 2.76, 2.78, 3.01, 3.01, 3.07, 3.12], "C": [3.23, 3.27, 3.27, 3.31, 3.45, 3.47, 3.71, 3.75, 3.76, 3.78]}, "guest_Voronoi_volume_A3": 17.2, "largest_move_of_the_host_A": 0.12, "guest_Bader_charge_e": 0.91, "segregation_energy_eV": -0.69}}, {"form": "in place of Mo, 1.2 Å from the plane", "such_places_per_nm2": 0.89, "r²SCAN+rVV10": {"site_without_the_guest": {"neighbours": "10 Mo at a mean 2.86 Å and 9 C at a mean 3.31 Å", "Voronoi_volume_A3": 16.4}, "guest_to_neighbours_A": {"Mo": [2.66, 2.68, 2.74, 2.75, 2.75, 2.78, 2.99, 3.02, 3.06, 3.1], "C": [3.19, 3.21, 3.25, 3.36, 3.41, 3.53, 3.64, 3.64, 3.75, 3.9, 3.98]}, "guest_Voronoi_volume_A3": 17.1, "largest_move_of_the_host_A": 0.16, "guest_Bader_charge_e": 0.91, "segregation_energy_eV": -0.69}}, {"form": "in place of Mo, 1.2 Å from the plane", "such_places_per_nm2": 0.89, "r²SCAN+rVV10": {"site_without_the_guest": {"neighbours": "5 C at a mean 2.86 Å and 10 Mo at a mean 2.89 Å", "Voronoi_volume_A3": 15.6}, "guest_to_neighbours_A": {"Mo": [2.65, 2.67, 2.74, 2.74, 2.76, 2.77, 2.98, 3.03, 3.05, 3.11], "C": [3.07, 3.18, 3.19, 3.33, 3.46, 3.46, 3.55, 3.63, 3.7]}, "guest_Voronoi_volume_A3": 16.8, "largest_move_of_the_host_A": 0.37, "guest_Bader_charge_e": 0.93, "segregation_energy_eV": -0.53}}, {"form": "in place of Mo, 1.2 Å from the plane", "such_places_per_nm2": 0.89, "r²SCAN+rVV10": {"site_without_the_guest": {"neighbours": "4 C at a mean 2.74 Å and 10 Mo at a mean 2.88 Å", "Voronoi_volume_A3": 15.4}, "guest_to_neighbours_A": {"Mo": [2.66, 2.67, 2.71, 2.72, 2.73, 2.75, 3.0, 3.02, 3.06, 3.12], "C": [3.05, 3.2, 3.23, 3.37, 3.55, 3.59, 3.6, 3.72, 3.75, 3.78]}, "guest_Voronoi_volume_A3": 16.9, "largest_move_of_the_host_A": 0.52, "guest_Bader_charge_e": 0.96, "segregation_energy_eV": -0.47}}, {"form": "in place of Mo, 1.3 Å from the plane (the tightest site)", "such_places_per_nm2": 0.89, "r²SCAN+rVV10": {"site_without_the_guest": {"neighbours": "3 C at a mean 2.43 Å and 10 Mo at a mean 2.87 Å", "Voronoi_volume_A3": 14.2}, "guest_to_neighbours_A": {"C": [2.57, 2.58, 2.99, 3.01, 3.03, 3.06], "Mo": [2.61, 2.62, 2.71, 2.71, 2.72, 2.73, 2.97, 2.98, 3.1, 3.12]}, "guest_Voronoi_volume_A3": 14.7, "largest_move_of_the_host_A": 0.43, "guest_Bader_charge_e": 1.25, "segregation_energy_eV": 0.2}}], "lowest_form": {"segregation_energy_eV": {"r²SCAN+rVV10": -0.69, "rev-vdW-DF2": -0.7, "RPBE+D4": -0.58}, "agreement": "The methods agree on the sign. In r²SCAN+rVV10, rev-vdW-DF2 and RPBE+D4 the interface binds the guest. They span 0.12 eV, or 17% of the largest."}, "cohesion": {"method": "The cell is parted between its two materials by 13 Å of vacuum, with a dipole correction, and relaxed. The change in the work of separation is the guest's energy on the faces less that in its lowest form at the interface (Rice and Wang's measure), so a positive one strengthens it and a negative one embrittles it. This is ideal brittle parting, with no plasticity, and it matters only as far as the guest gathers there. r²SCAN+rVV10 relaxed 5 of the potential's forms on the faces. The two materials stay joined at the cell's second interface.", "lab_check": "This sort missed its lab check, of the sign of a guest's effect on adhesion. With the guest in the lowest form that counted on either face, r²SCAN (in some cases r²SCAN+rVV10) had the right sign in 12 of 13 cases where it lowers a measured adhesion, and in 6 of 11 where it raises one (3 of 11 before we found values on oxides' faces unsound, and stopped counting them). With the guest kept on the wire's face those were 9 of 13 and 9 of 11. Most of the measurements are loose, and a bare face can be far more reactive than a real one.", "doubts": ["Some of these results are doubtful; see the notes after them."], "with_the_guest_on_the_face_of_the_wire": {"form": "in place of Mo, 0.1 Å beyond the outermost plane of the face of Mo", "r²SCAN+rVV10": {"site_without_the_guest": {"neighbours": "10 Mo at a mean 2.86 Å"}, "guest_to_neighbours_A": {"Mo": [2.78, 2.78, 2.78, 2.78, 2.8, 2.8, 3.08, 3.08, 3.15, 3.15]}, "largest_move_of_the_host_A": 0.27, "guest_Bader_charge_e": 0.59, "change_in_work_function_eV": 0.01, "segregation_energy_eV": -0.96}, "change_in_work_of_separation_eV_per_guest": {"r²SCAN+rVV10": -0.27, "rev-vdW-DF2": -0.2, "RPBE+D4": -0.27}, "at_this_coverage": {"r²SCAN+rVV10": {"J_m2": -0.04, "percent_of_the_clean_work": -3.9}}, "agreement": "The methods agree on the sign. In r²SCAN+rVV10, rev-vdW-DF2 and RPBE+D4 it lowers the work of separation of the interface. They span 0.07 eV, or 26% of the largest."}, "with_the_guest_on_the_face_of_the_other_material": {"form": "added, 1.8 Å beyond the outermost plane of the face of C", "r²SCAN+rVV10": {"guest_to_neighbours_A": {"C": [2.47, 2.48, 2.54, 2.54, 2.55, 2.55]}, "largest_move_of_the_host_A": 0.42, "guest_Bader_charge_e": 0.84, "change_in_work_function_eV": -0.6, "segregation_energy_eV": 3.35}, "change_in_work_of_separation_eV_per_guest": {"r²SCAN+rVV10": 4.04, "rev-vdW-DF2": 3.53, "RPBE+D4": 4.11}, "at_this_coverage": {"r²SCAN+rVV10": {"J_m2": 0.58, "percent_of_the_clean_work": 58.5}}, "agreement": "The methods agree on the sign. In r²SCAN+rVV10, rev-vdW-DF2 and RPBE+D4 it raises the work of this parting, which isn't the easiest. They span 0.58 eV, or 14% of the largest."}, "notes_on_the_results": {"doubts": ["The host's moves on the faces count from a stored cell, which moves by up to 0.4 Å with no guest.", "In RPBE+D4, on the faces, the program questioned a state or an energy (dispersion_reference_change)."]}}, "structure": {"about": "The lowest form at the interface, relaxed in r²SCAN+rVV10, in Å, from the guest outwards. The interface is normal to z.", "cell": [[1.815, 10.267, 0.0], [-9.982, 5.133, 0.0], [1.536, -0.864, 19.158]], "atoms": "Al 0.00 0.00 0.00; Mo -0.91 -1.30 -2.15; Mo 0.93 1.31 -2.15; Mo -2.73 0.00 0.06; Mo 2.74 0.00 0.09; Mo -0.91 2.60 0.02; Mo 0.92 -2.62 0.11; Mo 1.79 -1.26 -2.06; Mo -1.77 1.28 -2.07; Mo -1.79 -2.49 0.09; Mo 1.79 2.54 0.10; C -0.52 -1.14 2.98; C -1.49 -0.13 2.90; C 0.86 -0.84 3.04; C 1.26 0.49 3.02; C 0.28 1.49 3.10; C -1.10 1.19 3.07; C -0.90 -2.44 2.64; C 1.81 -1.83 2.73; C -2.81 -0.42 2.45; C 2.60 0.78 2.63; C 0.67 2.81 2.85; C -2.06 2.20 2.85; C 0.06 -3.46 2.52; C 1.42 -3.15 2.53; C -2.25 -2.77 2.41; C -3.22 -1.76 2.26; C 3.18 -1.54 2.49; Mo 0.00 0.00 -4.34; C 3.58 -0.20 2.46; Mo 0.01 -3.84 -2.07; C 2.99 2.11 2.40; Mo -3.61 -1.26 -2.13; Mo -0.01 3.86 -2.08; Mo 3.62 1.27 -2.12; Mo -3.60 2.56 0.07; Mo 3.62 -2.54 0.06; C 2.01 3.11 2.49; C -3.81 0.57 2.33; C -3.42 1.90 2.50; C -0.29 3.82 2.81; C -1.66 3.52 2.81; Mo 0.92 -2.56 -4.34; Mo -2.73 0.01 -4.34; Mo 2.73 0.00 -4.34; Mo -0.91 2.58 -4.33; Mo -2.72 -3.86 -2.08; Mo 2.70 3.86 -2.10; Mo -4.53 1.31 -2.12; Mo 2.72 -3.84 -2.14; Mo 4.54 -1.28 -2.11; Mo -2.73 3.87 -2.11; Mo -4.55 -2.52 0.00; Mo 4.54 2.55 0.00; Mo -0.89 -5.13 0.12; C 2.38 -4.16 2.28; Mo -1.80 -2.56 -4.32; Mo 1.82 2.57 -4.33; C -0.36 -4.80 2.41; C 4.17 -2.53 2.32; C -2.67 -4.11 2.41; C 4.98 0.09 2.29; C 4.38 2.43 2.24; Mo -1.79 5.21 0.09; Mo 1.84 -5.19 0.03; C -4.61 -2.08 2.23; C 0.10 5.13 2.52; C -4.41 2.89 2.36; C -2.62 4.52 2.51; C 3.78 -3.87 2.20; C 5.38 1.43 2.17; C -0.47 0.18 6.03; Mo 3.62 -2.55 -4.32; C 0.53 -0.82 6.12; Mo -3.62 2.57 -4.32; C -1.86 -0.13 5.97; C 1.98 -5.49 2.28; C 0.60 -5.82 2.30; C -4.01 4.23 2.36; C -0.07 1.52 6.10; C 1.93 -0.52 6.03; C 0.13 -2.15 6.01; C -2.26 -1.46 5.80; C 2.32 0.81 5.99; C 1.33 1.81 6.10; C -1.27 -2.45 5.92; C -2.84 0.87 5.84; C -1.06 2.52 5.99; C 2.90 -1.53 5.84; C -2.22 5.85 2.39; Mo -0.91 -1.28 -6.55; Mo 0.92 1.28 -6.55; C -3.61 -1.75 5.43; Mo -4.52 -2.56 -4.34; Mo 0.91 5.14 -4.32; Mo 4.53 2.57 -4.34; C 1.12 -3.15 5.93; Mo 4.53 -5.09 -0.01; C -2.44 2.21 5.99; Mo -4.52 5.13 0.02; C 2.51 -2.86 5.74; Mo -1.82 1.29 -6.55; C -4.19 0.57 5.48; Mo 1.82 -1.28 -6.56; Mo 1.81 -5.13 -4.33; Mo -1.80 5.14 -4.33; Mo -5.45 0.01 -4.35; C 1.73 3.15 6.00; C -4.57 -0.75 5.26; C 3.71 1.13 5.94; C -0.66 3.85 5.99; C 4.78 -4.88 2.23; C -1.67 -3.79 5.89; C 4.26 -1.23 5.81; C 0.74 4.15 6.06; C -4.01 -3.08 5.41; C 0.72 -4.49 5.90; C 2.97 -6.50 2.13; C 4.67 0.12 5.81; C -3.40 3.22 5.83; C 4.11 2.46 5.76; C 3.12 3.45 5.88; C 3.46 -3.85 5.45; Mo 0.01 3.85 -6.54; Mo 0.00 -3.84 -6.55; Mo -3.63 -1.28 -6.55; Mo 3.63 1.29 -6.57; Mo 3.63 -6.41 -2.16; Mo -3.62 6.42 -2.14; C -0.68 -4.78 5.97; C -1.63 4.86 5.79; C 4.38 -6.21 2.13; C -3.20 6.86 2.22; C -3.00 4.56 5.76; C 5.22 -2.24 5.71; Mo -2.72 -3.86 -6.55; C 3.06 -5.18 5.39; Mo 4.53 -1.28 -6.56; Mo 2.73 -3.84 -6.57; Mo -4.55 1.29 -6.56; Mo -2.73 3.86 -6.56; Mo 2.73 3.86 -6.56; C 1.70 -5.47 5.73; C 4.83 -3.56 5.45; Mo -4.54 5.14 -4.34; C 5.45 2.76 5.39; Mo -0.28 0.39 8.28; C -1.24 6.19 5.69; Mo 0.63 -2.17 8.25; Mo 2.41 0.45 8.25; Mo -3.02 0.44 8.19; Mo 0.01 0.00 -8.74; Mo -2.13 -2.13 8.21; Mo -1.16 2.96 8.25; C -3.96 5.57 5.65; Mo 1.53 3.01 8.26; C 4.02 -6.18 5.22; Mo 3.35 -2.12 8.18; Mo -0.91 2.57 -8.73; Mo -2.75 -0.01 -8.76; Mo 0.90 -2.56 -8.78; Mo 2.73 0.00 -8.81; Mo -1.82 -2.57 -8.77; Mo 1.84 2.58 -8.78; C -3.57 6.89 5.37; Mo -3.90 2.98 8.16; Mo -1.19 -4.70 8.24; Mo 1.56 -4.73 8.19; Mo 5.15 0.43 8.15; Mo 4.27 2.96 8.16; Mo -4.81 -2.14 8.24; Mo -3.65 2.57 -8.77; Mo 3.61 -2.56 -8.80; Mo 3.63 -6.41 -6.56; Mo -3.64 6.43 -6.56; Mo -2.10 5.53 8.17; Mo -4.54 -2.58 -8.78; Mo 0.93 5.14 -8.78; Mo 4.55 2.57 -8.81; Mo -1.82 5.14 -8.75; Mo 1.82 -5.12 -8.80; Mo -5.45 -0.01 -8.79; Mo 4.26 -4.71 8.24; Mo -4.54 5.14 -8.81"}, "notes_on_the_results": {"doubts": ["In RPBE+D4, at the interface, the program questioned a state or an energy (dispersion_reference_change)."]}, "run_times": ["r²SCAN+rVV10 stresses of the perfect crystal, for its lattice, in the DFT code (1 atoms): 11 s on 16 vCPUs (AMD EPYC).", "relaxations with the learned potential PET-MAD, which propose the guest's sites, 3 runs (128 to 184 atoms): 130 to 313 s each on 16 vCPUs (AMD EPYC).", "r²SCAN+rVV10 relaxation, 16 runs (128 to 184 atoms): 196 to 3,436 s each on 8 vCPUs (AMD EPYC, AMD EPYC 9755, Intel Xeon).", "r²SCAN+rVV10 single point, with a search for lower electronic states, in the DFT code (128 atoms): 28 s on one H200.", "r²SCAN+rVV10 single point, with a search for lower electronic states, in the DFT code, 6 runs (128 to 184 atoms): 635 to 1,527 s each on 16 vCPUs (AMD EPYC, Intel Xeon).", "rev-vdW-DF2 stresses of the perfect crystal, for its lattice, in the DFT code (1 atoms): 12 s on 16 vCPUs (AMD EPYC).", "rev-vdW-DF2 single point, with a search for lower electronic states, in the DFT code, 2 runs (128 atoms): 142 to 175 s each on 16 vCPUs (AMD EPYC, Intel Xeon).", "RPBE+D4 stresses of the perfect crystal, for its lattice, in the DFT code (1 atoms): 9 s on 16 vCPUs (AMD EPYC).", "RPBE+D4 single point, with a search for lower electronic states, in the DFT code, 2 runs (128 atoms): 279 to 310 s each on 16 vCPUs (AMD EPYC, Intel Xeon).", "r²SCAN+rVV10 single point, with a search for lower electronic states, in the DFT code, 4 runs (184 to 185 atoms): 36 to 71 s each on one H100.", "rev-vdW-DF2 single point, with a search for lower electronic states, in the DFT code, 5 runs (184 to 185 atoms): 22 to 30 s each on one H100.", "RPBE+D4 single point, with a search for lower electronic states, in the DFT code, 5 runs (184 to 185 atoms): 25 to 34 s each on one H100.", "r²SCAN+rVV10 relaxation, 8 runs (184 to 185 atoms): 19 to 54 s each on one H100."]}